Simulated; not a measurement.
{"fragment": "SiH3SiHSiH3", "formula": "Si3H7", "covered_by": "Ta*, 27 in the cell, or 17.7 a nm²", "face": "TaSi₂(10-12)", "about": "Part of a network of reactions for the thermal atomic layer deposition of TaSi2 on itself. The slab was cut from the crystal at rev-vdW-DF2's lattice (a = 4.800, c = 6.586 Å), and is 7.6 Å thick, with its lowest 52% of atoms held and Si outermost. In rev-vdW-DF2 it had the lowest surface energy of 24 endings of 6 low-index faces that aren't polar, each in its smallest cell, at chemical potentials midway between those of the film's equilibria with its two neighbouring solids. In rev-vdW-DF2's tests of this slab with Cl, CO and an adatom, a finer k-mesh than the energies' moved an energy of adsorption by up to 0.009 eV (0.6%), a wider cell (where the site was the same) by 0.01 eV (0.7%), and more held layers by 0.06 eV (3.8%), where the percentages are of those energies' mean size.", "method": "Plane-wave PAW DFT in our DFT code. rev-vdW-DF2 made the structures and vibrations, from starts that learned potentials proposed, and r²SCAN+rVV10, optB88-vdW and RPBE are single points on those structures. optB88-vdW is close kin to rev-vdW-DF2, so their agreement shows little. RPBE has no dispersion, so it binds large fragments too weakly, to the slab and to each other. A star marks what is adsorbed. Energies are electronic, with no zero-point energy unless they say so. PET-MAD ran with D3 dispersion. The slab is Ta27Si60, with its lowest 45 atoms held, in a cell of 1.53 nm² by 30 Å, with a dipole correction. Its k-mesh is 2×2 shifted for structures and 3×3 shifted for energies, which are extrapolated from a Gaussian smearing of 0.2 eV. Each energy had a search for lower electronic states. rev-vdW-DF2's also tested for a magnet, and the other methods have spin only where it found one. In a bond or a structure the slab's atoms are marked (s) and the layer's (l), and z is from the slab's highest atom under the layer alone. Atoms count as bonded within 1.22 times the sum of their covalent radii plus 0.1 Å, and hollows of different stacking aren't told apart. Wavenumbers are with the slab held still, so by the reduced mass the stretch of a bond to one of its atoms is too low, by up to about half where that atom is much the lighter. The layer is held still too, so the stretch of a heavy atom's bond to one of its light atoms can be several times too low. The layer serves as the surface. Its atoms stay near their places in the lowest arrangement found in which all touch the slab, and none of the slab's moves by over about 1.8 Å. Each energy is taken against that layer alone. Whatever the equation names is added to the whole layer. Whether such a layer would form, or last at a process's temperature, isn't tested here.", "the_layer_alone_in_rev-vdW-DF2": {"copies_by_their_bonds": {"Ta to 1 Si": 9, "Ta to 3 Si and 1 Ta": 4, "Ta to 3 Si and 2 Ta": 3, "Ta to 2 Si and 1 Ta": 3, "Ta to 4 Si and 3 Ta": 3, "Ta to 5 Si and 2 Ta": 3, "Ta to 2 Si": 2}, "contacts_of_bonding_length_between_copies": {"Ta–Ta": 88}, "it_rebuilds_the_face": "It moves atoms of the slab by up to about 1.7 Å."}, "known_errors": ["Against 9 binding energies of H, O and small molecules on Ru, Rh and Ir, derived from measurements, the mean absolute error was 0.33 eV (29% of the mean size) in rev-vdW-DF2, 0.49 (43%) in r²SCAN+rVV10, 0.33 (29%) in optB88-vdW and 0.29 (25%) in RPBE. In rev-vdW-DF2, all of them were too strong. RPBE's error is mostly that of NH₃ and two alkanes, which it binds too weakly or not at all. In rev-vdW-DF2, 7 differences between them of over 0.2 eV (0.61 on average) were 25% off, and 100% had the right sign. So rev-vdW-DF2 missed our pass mark (0.2 eV and 25%, with differences under 50% off and 85% right in sign). Trends between faces are barely tested. No measured case had a halogen, a precursor or a large ligand, or was on Mo or a compound.", "That check is of clean faces. Among spectators only two values were checked, water's binding among O on Ru and CO's barrier to burning among O on Rh (with 0.44 of a layer, against the measured 0.5), and the mean absolute error was 0.18 eV (20% of the mean size) in rev-vdW-DF2, 0.33 (37%) in r²SCAN+rVV10, 0.18 (21%) in optB88-vdW and 0.27 (30%) in RPBE. These are too few for a pass.", "A lower arrangement may exist. A fragment that is no step's reactant has seldom had such a start.", "Of 161 random states and tops on covered faces, a search twice as long from another seed found one lower by over 0.1 eV for 29 (18%), by 1.12 eV at most, and only a higher one for 25. It found one for 1 of the 2 that had none.", "In 14 random cases with no spin in the narrower cells, VASP's r²SCAN+rVV10 gave the saddles' heights over their two ends within 0.008 eV of this program's on average (1.0% of their mean size), and 0.04 eV at worst."], "search": "The learned potential PET-MAD relaxed 112 starts, and then 64 changes to the lowest. Another learned potential relaxed the lowest again, with more starts. DFT relaxed 4 of the proposed structures.", "reaction": "3 SiH4(g) → SiH3SiHSiH3* + 2.5 H2(g)", "its_energy_eV": {"covered": {"r²SCAN+rVV10": -3.39, "optB88-vdW": -2.85, "RPBE": -2.16, "signs": "agree"}}, "in_rev-vdW-DF2": {"bonded": "Si to 1 Ta; H to 1 Ta (×2); Si to 4 Ta", "bonds_to_the_slab_Å": {"Si1–Ta(l)": [2.66], "H2–Ta(l)": [2.01], "Si5–Ta(l)": [2.59, 2.66, 2.66, 3.22], "H6–Ta(l)": [1.93]}, "own_bonds_Å": {"Si1–H2": 1.6, "Si1–H3": 1.5, "Si1–H4": 1.5, "Si1–Si5": 2.41, "Si5–H6": 1.74, "Si5–Si7": 2.36, "Si7–H8": 1.49, "Si7–H9": 1.5, "Si7–H10": 1.49}, "bader_charge_e": -0.86, "bader_charges_e": {"Si1": 1.68, "Si5": -0.07, "Si7": 1.99}, "work_function_eV": {"the_layer_alone": 4.36, "with_it": 4.24}, "wavenumbers_cm-1": "45 55 67 115 125 185 203 223 275 362 458 462 485 493 560 617 650 831 898 914 918 959 1241 1365 1562 2124 2129 2132 2147 2156", "structure_Å": "Si1 0.00 0.00 4.93; H2 -0.82 0.98 3.98; H3 0.83 0.88 5.81; H4 -1.04 -0.65 5.79; Si5 1.18 -1.69 3.68; H6 -0.01 -2.92 3.94; Si7 2.47 -2.27 5.57; H8 3.09 -3.61 5.29; H9 1.69 -2.36 6.84; H10 3.54 -1.24 5.71; Ta(l) -0.10 0.18 2.28; Ta(l) -0.72 -2.75 2.15; Ta(l) 1.87 -1.98 1.20; Ta(l) 2.61 0.74 2.11"}, "notes": ["So that value says nothing of the layer's effect, and isn't given."], "run_times": ["a search for a fragment's layers with the learned potential PET-MAD (117 atoms): 2,686 s on 16 vCPUs (AMD EPYC).", "anneals by molecular dynamics, and relaxations with a learned potential, and not DFT (114 atoms): 105 s on one shared H100.", "relaxations with a learned potential, and not DFT, 2 runs (114 to 124 atoms): 2 to 38 s each on one shared H100.", "rev-vdW-DF2 relaxation of a slab in our DFT code, 8 runs (114 to 124 atoms): 230 to 780 s each on 16 vCPUs (AMD EPYC, Intel Xeon).", "rev-vdW-DF2 single point on a slab in our DFT code, with a search for lower electronic states, 2 runs (114 atoms): 63 to 702 s each on 16 vCPUs (AMD EPYC).", "a search for a fragment's poses with the learned potential PET-MAD (124 atoms): 1,259 s on 16 vCPUs (AMD EPYC).", "a run of our DFT code that needed more memory, 2 runs (114 to 124 atoms): 267 to 556 s each on 16 vCPUs (Intel Xeon).", "rev-vdW-DF2 single point on a slab in our DFT code, with a search for lower electronic states, 2 runs (114 to 124 atoms): 355 to 404 s each on 32 vCPUs (AMD EPYC).", "r²SCAN+rVV10 single point on a slab in our DFT code, with a search for lower electronic states, 2 runs (114 to 124 atoms): 875 to 954 s each on 16 vCPUs (Intel Xeon).", "optB88-vdW single point on a slab in our DFT code, with a search for lower electronic states, 2 runs (114 to 124 atoms): 319 to 639 s each on 16 vCPUs (Intel Xeon).", "RPBE single point on a slab in our DFT code, with a search for lower electronic states, 2 runs (114 to 124 atoms): 110 to 166 s each on 16 vCPUs (AMD EPYC).", "rev-vdW-DF2 force constants of an adsorbate by finite differences in our DFT code, 2 runs (124 atoms): 1,714 to 2,080 s each on 16 vCPUs (Intel Xeon)."]}